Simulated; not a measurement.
{"formula": "La4Zn2Al", "space_group": "R-3m", "property": "relaxed structure and formation energy", "method": {"name": "r²SCAN", "program": "dft", "known_error": "On alloys and other crystals with few anions or none in our tests, it missed measured formation enthalpies by 0.05 eV per atom and volumes by 1.5% on average. Its competing phases and elements may have used any of our builds. Put on one zero, their energies agreed within 0.13 meV per atom in nine of ten, but about one magnetic run in fifty ended in another state."}, "notes": ["The hull is built from a list of measured and predicted phases of these elements, in the same method. Most of those were relaxed by a learned potential and then loosely by DFT, which in a few left the potential's cell as it was.", "The states at the Fermi level are averaged over about 0.1 eV.", "A label such as La1 counts that element's sites, in the structure's order.", "The formation energy is relative to double hcp La, hcp Zn and fcc Al.", "Our list of phases has no other structure of this formula, so none was compared."], "caution": "Some of these results are doubtful; see the notes after them.", "values": {"formation_energy_eV_per_atom": -0.239, "energy_above_hull_meV_per_atom": 91, "cohesive_energy_eV_per_atom": 3.42, "band_gap_eV": 0.0, "states_at_fermi_level_per_eV_per_atom": 0.75, "unenhanced_sommerfeld_coefficient_mJ_per_K2_per_mol_of_atoms": 1.77, "density_g_per_cm3": 5.85, "volume_Å3_per_atom": 28.93, "magnetic_order": "antiferromagnetic", "kind_of_order_is_decided_in_this_method": false, "net_moment_μB_per_formula_unit": 0.0, "dimensions_of_bonding": 3, "is_polar": false, "nearest_neighbours_Å": {"La–Zn": 3.12, "La–Al": 3.28}, "neighbours": {"La1": "4 Zn (1 at 3.20 and 3 at 3.32 Å), 1 Al at 3.31 Å and 6 La (3 at 3.55 and 3 at 3.67 Å)", "La2": "4 Zn (3 at 3.12 and 1 at 3.22 Å), 3 Al at 3.28 Å and 6 La (3 at 3.67 and 3 at 3.93 Å)", "Zn": "8 La at 3.12 to 3.32 Å", "Al": "8 La (6 at 3.28 and 2 at 3.31 Å)"}, "shortest_distances_of_other_pairs_Å": {"Zn–Al": 3.62}, "lowest_mixture_of_other_formulas": [{"formula": "La2Zn", "space_group": "I4/mmm", "share_of_atoms": 0.429, "formation_energy_eV_per_atom": -0.242, "structure_is_by_analogy": true}, {"formula": "LaAl", "space_group": "Cmcm", "share_of_atoms": 0.286, "formation_energy_eV_per_atom": -0.466, "structure_is_from": "the Materials Project"}, {"formula": "LaZn", "space_group": "Pm-3m", "share_of_atoms": 0.286, "formation_energy_eV_per_atom": -0.329, "structure_is_from": "the Materials Project"}], "energy_above_that_mixture_meV_per_atom": 91}, "structure": {"cell": {"a": 5.251, "c": 25.439}, "sites": [["La", "6c", 0, 0, 0.1302], ["La", "6c", 0, 0, 0.3825], ["Zn", "6c", 0, 0, 0.2559], ["Al", "3a", 0, 0, 0]], "relaxed_in": "r²SCAN", "before_relaxation": {"source": "a calculated one from the Alexandria database", "space_group": "R-3m", "cell": {"a": 5.266, "c": 25.402}, "sites": [["La", "6c", 0, 0, 0.1299], ["La", "6c", 0, 0, 0.382], ["Zn", "6c", 0, 0, 0.2555], ["Al", "3a", 0, 0, 0]]}}, "notes_on_the_results": {"notes": ["DFT reaches this structure both by itself and after a learned potential has taken the relaxation's first steps. No distortion of lower symmetry was looked for, except any that an order of spins or orbitals brings, so the crystal may be unstable against one.", "The magnetic order is undecided, since the lowest states are too close to rank with confidence. DFT often gives a metal weak moments that the real one lacks, so this one's may not be real."]}, "run_times": {"relaxation_and_ground_state": ["The learned potential PET-MAD, first guess at the structure, which DFT may not use (7 atoms): 24 s on 4 vCPUs (AMD EPYC).", "r²SCAN single point, 12 runs: from 10 s (7 atoms, 200 k-points, light settings) to 35 s (14 atoms, 98 k-points, spin-polarised, light settings) on 4 vCPUs (Intel Xeon), summing to 4.6 min.", "r²SCAN single point, 3 runs (14 atoms, spin-polarised): from 33 s (256 k-points) to 45 s (100 k-points, light settings) on 16 vCPUs (Intel Xeon), summing to 2.0 min.", "r²SCAN relaxation (7 atoms, 196 k-points, 7 steps): 34 s on 4 vCPUs (Intel Xeon).", "r²SCAN relaxation, 4 runs (7 atoms, spin-polarised): from 12 s (108 k-points, 2 steps) to 51 s (196 k-points, 5 steps) on 16 vCPUs (Intel Xeon), summing to 2.0 min.", "r²SCAN single point with band energies (14 atoms, 256 k-points, bands at 88 k-points, spin-polarised): 56 s on 16 vCPUs (Intel Xeon).", "Together these used 1.7 vCPU-hours."]}}